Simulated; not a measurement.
{"formula": "SrGa2As2", "space_group": "P2/m", "property": "point defect", "of": {"defect": "Sn on As's site", "site": ["As", "2n", 0.2594, 0.5, 0.5343]}, "method": {"name": "HSE06 supercell at one k-point, with the atoms held where r²SCAN left them after a search in PBEsol, and corrected for its size", "program": "VASP 6.6.1, with our DFT code for the band gap and the permittivities, and pydefect 0.10.1 for the correction"}, "notes": ["Only the nearest neighbours are listed, so longer bonds may be left out.", "A shallow level's depth isn't the hybrid's own, since the model takes its mass and permittivity from the study in r²SCAN."], "structure": {"cell": {"a": 9.621, "b": 4.056, "c": 12.559, "beta": 95.84}, "sites": [["Sr", "1a", 0, 0, 0], ["Sr", "1g", 0.5, 0, 0.5], ["Sr", "2n", 0.2011, 0.5, 0.2758], ["Ga", "2m", 0.1077, 0, 0.5633], ["Ga", "2m", 0.4, 0, 0.0533], ["Ga", "2n", 0.196, 0.5, 0.8238], ["Ga", "2n", 0.3932, 0.5, 0.7198], ["As", "2m", 0.0522, 0, 0.7576], ["As", "2m", 0.4504, 0, 0.2536], ["As", "2n", 0.244, 0.5, 0.0236], ["As", "2n", 0.2594, 0.5, 0.5343]], "relaxed_in": "r²SCAN", "starting_structure": "a calculated one from the Materials Project"}, "values": {"host_band_gap_eV": 0.83, "stable_charges": [0, -1], "transition_levels": [{"charges": "0/-1", "above_valence_band_eV": 0.01, "below_conduction_band_eV": 0.81, "kind": "shallow acceptor"}]}, "ground_state": {"method": "r²SCAN", "program": "our DFT code", "energy_above_hull_meV_per_atom": 0, "magnetic_order": "none"}, "notes_on_the_results": {"notes": ["Charges from +1 to −1 were calculated, in a supercell of 60 atoms whose images lie 9.6 Å apart. There, at one mean-value k-point, away from Γ, VASP relaxed ten defect structures with PBEsol, and then, with r²SCAN, the best at each charge that the defect held. A relaxation stops, often at its first step in the second functional, once it is predicted to gain under 4 meV more in the first or 8 meV in the second, and that gain is counted. One that runs out of steps may have up to 50 meV left. The size correction (after Kumagai and Oba) uses a static permittivity of 16.7 to 18.6 by axis. Of three sites it is on the one that is lowest at a charge of −1, by 0.15 and 0.16 eV in PBEsol. Its other charges were started only there, and on another site its levels may differ. Of the four sites that As has, only three were calculated.", "VASP then ran HSE06 on two of the defect's structures and on the perfect cell, with the atoms held. Those are the states that were stable in r²SCAN or might become so, and the hybrid hasn't tested any other charge. The valence-band top is the perfect cell's highest level, moved by r²SCAN's step from its k-point to the true top, and the gap of 0.8 eV is HSE06's by our DFT code.", "As the Fermi level rises through the gap, the defect's charge goes from 0 to −1. (0/−1) is shallow: no deeper state of its hole was found, and a hydrogen-like model with a calculated band mass of 0.34 free-electron masses binds it by roughly 0.015 eV. No positive state was found to be stable in the gap.", "Counting from the valence-band top, the study from r²SCAN's energies, in the same gap, has (0/−1) shallow, about 0.015 eV from the valence-band top by a hydrogen-like model.", "At a charge of −1, it has 3 Ga at 2.62 to 2.66 Å, where As had 3 Ga at 2.55 Å.", "The remaining notes are on the crystal's structure and ground state.", "At its size, the gap in r²SCAN is typically 20 to 40% too narrow, by our tests, and can be under half the real one."], "on_the_method": {"known_error": "Only two deep acceptors' levels were checked, which were 0.06 and 0.13 eV deeper than measured."}}, "run_times": {"this_property": ["Our DFT code, r²SCAN single point (20 atoms, 24 k-points): 19 s on 4 vCPUs (Intel Xeon 6975P-C).", "Our DFT code, HSE06 single point with band energies (20 atoms, 36 k-points, bands at 2 k-points): 31 min on 32 vCPUs (AMD EPYC).", "Our DFT code, r²SCAN single point with band energies (20 atoms, 48 k-points, bands at 4 k-points): 12 s on 16 vCPUs (AMD EPYC).", "Our DFT code, r²SCAN DFPT Γ-point phonons, permittivity and Born charges with their ground state (20 atoms, 84 k-points, further k-points of its own for the field's response): 9.8 min on 16 vCPUs (AMD EPYC).", "pydefect, finite-size charge corrections, 11 runs: 2 to 3 s each on 4 vCPUs, summing to 24 s.", "Its runs, timed or not, include those on the perfect crystal, and the semilocal search for the defect's structures."]}}